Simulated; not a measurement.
{"material": "HfO2 with Ce on 12.5% of the cation sites, as a (001) film at -2% biaxial strain", "series": ["HfO2 with n Ce on cation sites, in a cell of 32 formula units, as a (001) film at -2% strain: the number n changes", "Fluorite oxides with 4 Ce on cation sites, in a cell of 32 formula units, as a (001) film at -2% strain: the host changes", "HfO2 with 4 X on cation sites, in a cell of 32 formula units, as a (001) film at -2% strain: the element X changes", "HfO2 with 4 Ce on cation sites, in a cell of 32 formula units, as a (001) film: the strain changes"], "method": "Plane-wave PAW DFT in our DFT code, with static nuclei, in a neutral periodic cell of 32 formula units, Hf28Ce4O64. Structures were searched with the learned potential PET-MAD, which also proposed the steps, and relaxed on r²SCAN+rVV10's forces at the k-point (¼, ¼, ¼). Values in r²SCAN, PBEsol and LDA are each relaxed again in that functional, on its own lattice, and HSE06's are single points on the r²SCAN+rVV10 structures. Energies, gaps and charges are taken on four k-points that include Γ, after a search for lower electronic states, which also tries spin in the main method, and in the others if the gap is narrow. A gap is between the last filled and the first empty level there, a defect's included. The smooth cutoff is centred at 570 eV, or 510 eV in HSE06. The film is a bulk cell with no surfaces, whose plane is held at this strain from the same composition's stress-free polar phase (positive is tensile). It can stretch and shear out of that plane. The polar phase's long axis is a, its polar and spacer layers alternate along b, and its polar axis is c. Space groups are those of the pure oxides. The starting state was tested for a plateau by relaxing its atoms further, towards 0.001 eV/Å, and then its cell if they moved, and any fall of over 0.5 meV per formula unit was kept. The reversed states and any minimum on a route weren't tested so. The cations are in one fixed quasi-random arrangement. Coordinations are Hoppe's effective ones, with their weighted bond lengths. The dopants' and vacancies' sites aren't searched again in the reversed state, so it can differ in energy. Uniform reversal is a climbing elastic band on which the rows of anions along c are held in step, as is the ions' net shift along a and b. The atoms are otherwise free. A barrier is its top over the starting state. That top wasn't tested for a second unstable direction, so a lower way may lie beside it. The polarisation is half the charge that a reversal moves along c, by Berry phases. Those phases, and the images' and the reversed state's energies, are at (¼, ¼, ¼). The steepest slope is the field along c at which the band's own path would run downhill throughout. Nothing is relaxed in a field, so it only estimates the intrinsic coercive field. Real films switch by nuclei and moving walls, at lower fields. The free path holds no atoms, and its barrier depends on the cell's size. It was searched with PET-MAD, on which its way between the saddles rests. The other methods have only the saddle that is highest in the main one.", "known_errors": ["The checks against measurements give mean differences, for r²SCAN+rVV10 unless another method is named. Our marks were set beforehand. A value's is in brackets, and changes between compositions or stresses have to be within 50% of their size, with 80% going the right way.", "The polarisation by the tetragonal route, against spontaneous ones inferred from Y-doped HfO2 films: 12% off on 3 values (mark 20%). This met our marks.", "That polarisation, against √3 times the remanent one of (111) HfO2 films with Ce, Y or Zr: 2.1 times as large on 5 values (mark 20%); the changes are 46% off; 2 of 2 go the right way. This missed our marks. A remanent value counts only the part of a film that is polar and switches.", "The steepest slope of a uniform reversal's energy against its polarisation, on the route where it's least, against the coercive fields along c of (111) HfO2 films with Ce, Y or Zr: 7.7 times as large on 5 values (mark 50%). This missed our marks. Films switch by nuclei and moving walls.", "Barriers have no measured values. Other dopants weren't checked, nor the effects of vacancies or strain.", "VASP's r²SCAN+rVV10 differs by 4% on 22 barriers (of 74 meV per formula unit on average).", "In undoped crystals, on 24 barriers (of 106 meV per formula unit on average), the differences from the RPA are 5% for r²SCAN+rVV10, 7% for r²SCAN, 5% for PBEsol, 9% for LDA and 12% for HSE06.", "The free path is searched twice, the second time harder, and the lower sound one is kept. ", "Our DFT code warns that the Berry phases' mesh is coarse, but 2×2×4 k-points changed 15 polarisations by 0.3% at most.", "Another quasi-random arrangement of the dopants changed 48 uniform barriers by 11% on average, and 37 meV per formula unit at most."], "starting_state": {"r²SCAN+rVV10": {"a_b_c_A": [5.167, 4.971, 5.179], "angles_deg": [89.5, 90.0, 90.0], "volume_per_cation_site_A3": 33.25, "by_element": {"Ce": {"coordination": 6.8, "bond_A": 2.252, "bader_charge_e": 2.41}, "Hf": {"coordination": 6.8, "bond_A": 2.12, "bader_charge_e": 2.72}, "O": {"coordination": 3.4, "bond_A": 2.13, "bader_charge_e": -1.34}}, "mean_anion_shifts_from_fluorite_A": {"tetragonal_along_a": 0.327, "polar_along_c": 0.277, "antipolar_along_c": 0.283}, "mean_stress_in_the_plane_GPa": -9.6}, "gap_eV": {"r²SCAN+rVV10": 2.4, "HSE06": 4.02}}, "uniform_reversal": {"by the tetragonal structure": {"motion": "The threefold oxygens go back through their fluorite sites, and the same layers end polar.", "barrier_meV_per_formula_unit": {"r²SCAN+rVV10": 61.3, "r²SCAN": 62.7, "PBEsol": 52.1, "LDA": 46.4, "HSE06": 53.8}, "polarisation_uC_per_cm2": {"r²SCAN+rVV10": 54.0, "r²SCAN": 52.6, "PBEsol": 53.7, "LDA": 54.9}, "steepest_slope_as_a_field_there_and_back_MV_per_cm": {"r²SCAN+rVV10": [14.8, 14.0], "r²SCAN": [14.7, 14.0], "PBEsol": [13.3, 12.6], "LDA": [12.4, 11.5]}, "reversed_state's_energy_meV_per_formula_unit": {"r²SCAN+rVV10": 5.4, "r²SCAN": 5.2, "PBEsol": 5.1, "LDA": 5.9}, "r²SCAN+rVV10": {"band": "It began as a straight one by the undistorted tetragonal structure, since a band by way of the relaxed tetragonal minimum was higher.", "anions'_mean_travel_against_the_cations_A": 0.559, "effective_charge_of_an_anion_over_that_travel_e": -2.01, "images": {"charge_switched_uC_per_cm2": [0.0, 6.4, 12.9, 20.5, 31.9, 40.4, 54.8, 68.9, 76.8, 87.7, 95.1, 101.6, 108.0], "energy_meV_per_formula_unit": [0.0, 7.7, 26.0, 47.5, 59.6, 56.8, 52.3, 58.1, 61.1, 49.7, 30.0, 12.6, 5.4], "largest_force_left_eV_per_A": 0.03}}, "top": {"r²SCAN+rVV10": {"a_b_c_A": [5.167, 4.971, 5.165], "angles_deg": [90.5, 90.0, 90.0], "volume_per_cation_site_A3": 33.17, "by_element": {"Ce": {"coordination": 7.3, "bond_A": 2.269, "bader_charge_e": 2.41}, "Hf": {"coordination": 6.6, "bond_A": 2.123, "bader_charge_e": 2.73}, "O": {"coordination": 3.3, "bond_A": 2.137, "bader_charge_e": -1.35}}, "mean_anion_shifts_from_fluorite_A": {"tetragonal_along_a": 0.256, "polar_along_c": -0.109, "antipolar_along_c": -0.078}, "mean_stress_in_the_plane_GPa": -9.8}, "gap_eV": {"r²SCAN+rVV10": 2.6, "HSE06": 4.14}}}, "with the layers changing roles": {"motion": "The spacer layers turn polar as the polar ones turn into spacers. Halfway is the Pbcn structure, or the tetragonal one where the antipolar shift vanishes.", "barrier_meV_per_formula_unit": {"r²SCAN+rVV10": 61.5, "r²SCAN": 62.4, "PBEsol": 51.7, "LDA": 45.7, "HSE06": 53.8}, "polarisation_uC_per_cm2": {"r²SCAN+rVV10": 54.0, "r²SCAN": 52.5, "PBEsol": 53.6, "LDA": 54.6}, "steepest_slope_as_a_field_there_and_back_MV_per_cm": {"r²SCAN+rVV10": [15.3, 13.7], "r²SCAN": [15.1, 13.7], "PBEsol": [13.8, 12.0], "LDA": [13.0, 11.2]}, "reversed_state's_energy_meV_per_formula_unit": {"r²SCAN+rVV10": 8.2, "r²SCAN": 8.0, "PBEsol": 7.5, "LDA": 8.3}, "antipolar_shift_near_halfway_A": {"r²SCAN+rVV10": 0.01, "r²SCAN": 0.01, "PBEsol": 0.01, "LDA": 0.01}, "r²SCAN+rVV10": {"anions'_mean_travel_against_the_cations_A": 0.559, "effective_charge_of_an_anion_over_that_travel_e": -2.0, "images": {"charge_switched_uC_per_cm2": [0.0, 7.9, 14.3, 20.2, 26.4, 31.9, 47.9, 66.3, 77.2, 86.6, 93.5, 100.0, 108.0], "energy_meV_per_formula_unit": [0.0, 11.9, 31.7, 47.9, 57.9, 60.2, 52.3, 55.9, 61.4, 53.2, 36.7, 18.6, 8.2], "largest_force_left_eV_per_A": 0.03}}, "top": {"r²SCAN+rVV10": {"a_b_c_A": [5.167, 4.971, 5.166], "angles_deg": [89.7, 90.0, 90.0], "volume_per_cation_site_A3": 33.17, "by_element": {"Ce": {"coordination": 7.3, "bond_A": 2.268, "bader_charge_e": 2.41}, "Hf": {"coordination": 6.6, "bond_A": 2.122, "bader_charge_e": 2.73}, "O": {"coordination": 3.3, "bond_A": 2.136, "bader_charge_e": -1.35}}, "mean_anion_shifts_from_fluorite_A": {"tetragonal_along_a": 0.258, "polar_along_c": -0.111, "antipolar_along_c": 0.079}, "mean_stress_in_the_plane_GPa": -9.8}, "gap_eV": {"r²SCAN+rVV10": 2.58, "HSE06": 4.14}}}, "across the cation planes": {"motion": "The threefold oxygens go on through a plane of cations, by the Pbcm structure. That moves charge the opposite way to the other two routes.", "barrier_meV_per_formula_unit": {"r²SCAN+rVV10": 147.0, "r²SCAN": 158.1, "HSE06": 167.6}, "polarisation_uC_per_cm2": {"r²SCAN+rVV10": 71.1, "r²SCAN": 71.8, "PBEsol": 71.5, "LDA": 72.5}, "steepest_slope_as_a_field_there_and_back_MV_per_cm": {"r²SCAN+rVV10": [17.9, 17.6], "r²SCAN": [18.1, 17.9]}, "reversed_state's_energy_meV_per_formula_unit": {"r²SCAN+rVV10": -0.2, "r²SCAN": -0.2, "PBEsol": -0.2, "LDA": -0.2}, "no_field": "In PBEsol and LDA the band takes another way, or is too irregular for one.", "r²SCAN+rVV10": {"anions'_mean_travel_against_the_cations_A": 0.739, "effective_charge_of_an_anion_over_that_travel_e": -2.0, "images": {"charge_switched_uC_per_cm2": [0.0, 8.0, 19.0, 32.2, 46.3, 60.9, 82.9, 104.3, 121.7, 134.0, 142.2], "energy_meV_per_formula_unit": [0.0, 9.7, 41.7, 90.4, 132.0, 147.0, 139.4, 106.8, 47.9, 10.0, -0.2], "largest_force_left_eV_per_A": 0.07}}, "top": {"r²SCAN+rVV10": {"a_b_c_A": [5.167, 4.971, 5.134], "angles_deg": [89.7, 90.0, 90.0], "volume_per_cation_site_A3": 32.97, "by_element": {"Ce": {"coordination": 6.5, "bond_A": 2.254, "bader_charge_e": 2.4}, "Hf": {"coordination": 6.3, "bond_A": 2.11, "bader_charge_e": 2.71}, "O": {"coordination": 3.1, "bond_A": 2.114, "bader_charge_e": -1.34}}, "mean_anion_shifts_from_fluorite_A": {"tetragonal_along_a": 0.388, "polar_along_c": 0.592, "antipolar_along_c": 0.6}, "mean_stress_in_the_plane_GPa": -5.8}, "gap_eV": {"r²SCAN+rVV10": 2.27, "HSE06": 3.88}}}}, "easiest_uniform_route": {"r²SCAN+rVV10": "by the tetragonal structure or with the layers changing roles (within 2 meV)", "r²SCAN": "with the layers changing roles or by the tetragonal structure (within 2 meV)", "HSE06": "by the tetragonal structure or with the layers changing roles (within 2 meV)"}, "lowest_free_path_found": {"search": "PET-MAD relaxed 14 paths, towards 3 reversed states. The one that was kept, by its r²SCAN+rVV10 top, began as the route across the cation planes, taken by single rows of oxygen. It has 8 high summits in PET-MAD, of which r²SCAN+rVV10 refined 1.", "barrier_meV_per_formula_unit": {"r²SCAN+rVV10": 43.5, "r²SCAN": 43.0, "PBEsol": 40.8, "LDA": 45.3, "HSE06": 45.1}, "PET-MAD": {"deepest_well_on_the_way_under_both_polar_states_meV_per_formula_unit": 21}, "r²SCAN+rVV10": {"barrier_eV_per_cell": 1.39, "barrier_over_the_lowest_uniform_one": 0.71, "rows_of_oxygen_at_the_top": {"under a fifth of the way": 0, "on their way": 4, "over four fifths of the way": 4}}, "top": {"r²SCAN+rVV10": {"a_b_c_A": [5.167, 4.971, 5.199], "angles_deg": [92.9, 90.2, 90.0], "volume_per_cation_site_A3": 33.34, "by_element": {"Ce": {"coordination": 6.6, "bond_A": 2.245, "bader_charge_e": 2.4}, "Hf": {"coordination": 6.6, "bond_A": 2.115, "bader_charge_e": 2.72}, "O": {"coordination": 3.3, "bond_A": 2.123, "bader_charge_e": -1.34}}, "mean_anion_shifts_from_fluorite_A": {"tetragonal_along_a": 0.308, "polar_along_c": 0.883, "antipolar_along_c": 0.872}, "mean_stress_in_the_plane_GPa": -9.1}, "gap_eV": {"r²SCAN+rVV10": 2.39, "HSE06": 4.02}}}, "changes": {"from": "HfO2 with Ce on 12.5% of the cation sites, as a (001) film at 0% biaxial strain", "the barrier to uniform reversal by the tetragonal structure, in meV per formula unit": {"r²SCAN+rVV10": -1.4, "r²SCAN": -0.4, "PBEsol": -3.9, "LDA": -6.0, "HSE06": -4.9, "methods_agree_on_the_sign": "too close to tell"}, "the barrier to uniform reversal with the layers changing roles, in meV per formula unit": {"r²SCAN+rVV10": -1.1, "r²SCAN": -0.5, "PBEsol": -3.9, "LDA": -6.4, "HSE06": -4.5, "methods_agree_on_the_sign": "too close to tell"}, "the barrier to uniform reversal across the cation planes, in meV per formula unit": {"r²SCAN+rVV10": -17.0, "r²SCAN": -19.1, "HSE06": -26.0, "methods_agree_on_the_sign": "yes among these, but there is no value in PBEsol and LDA"}, "the barrier on the lowest free path found, in meV per formula unit": {"r²SCAN+rVV10": 0.4, "r²SCAN": -0.4, "PBEsol": 0.3, "LDA": 1.7, "HSE06": -0.1, "methods_agree_on_the_sign": "too close to tell"}, "the polarisation that reverses by the tetragonal structure, in μC/cm²": {"r²SCAN+rVV10": 5.2, "r²SCAN": 5.9, "PBEsol": 5.0, "LDA": 4.3, "methods_agree_on_the_sign": "yes"}, "the polarisation that reverses across the cation planes, in μC/cm²": {"r²SCAN+rVV10": -0.3, "r²SCAN": -0.9, "PBEsol": -0.1, "LDA": 0.7, "methods_agree_on_the_sign": "no"}}, "r²SCAN+rVV10_structure_at_the_top_by_the_tetragonal_structure": {"cell_A": [[10.334, 0.0, 0.0], [0.0, 9.943, 0.0], [-0.007, -0.084, 10.329]], "fractional_positions": {"Ce": "0.9942 0.9999 0.0212; 0.2503 0.5010 0.2661; 0.4978 0.4973 0.5183; 0.5013 0.7535 0.7712", "Hf": "0.9955 0.0018 0.5282; 0.0048 0.2464 0.2807; 0.0054 0.2537 0.7744; 0.9925 0.5072 0.0257; 0.9945 0.5007 0.5255; 0.0053 0.7499 0.2775; 0.0070 0.7416 0.7742; 0.2541 0.9985 0.2770; 0.2557 0.0079 0.7769; 0.2408 0.2450 0.0248; 0.2402 0.2436 0.5251; 0.2548 0.4995 0.7751; 0.2485 0.7539 0.0232; 0.2398 0.7445 0.5300; 0.4963 0.0044 0.0273; 0.4921 0.0074 0.5232; 0.5097 0.2395 0.2734; 0.5076 0.2478 0.7756; 0.4973 0.5016 0.0220; 0.5062 0.7516 0.2727; 0.7592 0.0046 0.2775; 0.7564 0.0062 0.7730; 0.7412 0.2485 0.0291; 0.7479 0.2487 0.5276; 0.7568 0.5053 0.2757; 0.7563 0.5024 0.7771; 0.7396 0.7443 0.0260; 0.7471 0.7507 0.5213", "O": "0.1469 0.1269 0.1557; 0.1031 0.1162 0.3985; 0.1451 0.1149 0.6456; 0.1111 0.1248 0.8907; 0.0896 0.3688 0.1377; 0.1433 0.3641 0.3965; 0.0943 0.3660 0.6380; 0.1595 0.3659 0.8867; 0.1369 0.6286 0.1389; 0.1019 0.6245 0.4034; 0.1402 0.6152 0.6494; 0.1047 0.6176 0.8959; 0.1041 0.8703 0.1475; 0.1607 0.8655 0.3891; 0.0906 0.8611 0.6333; 0.1518 0.8670 0.8840; 0.3944 0.1343 0.1458; 0.3534 0.1311 0.3994; 0.3958 0.1297 0.6500; 0.3560 0.1420 0.8947; 0.3450 0.3891 0.1077; 0.3986 0.3742 0.3706; 0.3410 0.3766 0.6332; 0.4179 0.3995 0.8656; 0.3981 0.6364 0.1413; 0.3600 0.6441 0.3962; 0.3790 0.6286 0.6471; 0.3506 0.6308 0.9011; 0.3467 0.8865 0.1384; 0.4132 0.8935 0.3791; 0.3424 0.8861 0.6358; 0.3922 0.8930 0.8958; 0.6440 0.1128 0.1478; 0.6075 0.1158 0.3970; 0.6462 0.1182 0.6450; 0.6033 0.1206 0.8982; 0.5895 0.3588 0.1327; 0.6551 0.3636 0.3837; 0.6056 0.3620 0.6422; 0.6612 0.3658 0.8872; 0.6450 0.6138 0.1457; 0.6132 0.6225 0.3887; 0.6512 0.6213 0.6469; 0.6124 0.6173 0.9014; 0.5903 0.8592 0.1252; 0.6635 0.8607 0.3716; 0.5966 0.8675 0.6171; 0.6559 0.8743 0.8873; 0.8871 0.1422 0.1519; 0.8563 0.1340 0.3989; 0.8974 0.1375 0.6457; 0.8524 0.1402 0.8922; 0.8384 0.3940 0.1270; 0.9013 0.3868 0.3832; 0.8473 0.3886 0.6337; 0.9110 0.3927 0.8797; 0.8935 0.6357 0.1488; 0.8580 0.6338 0.3957; 0.8947 0.6367 0.6439; 0.8566 0.6351 0.8978; 0.8413 0.8825 0.1367; 0.9107 0.8900 0.3817; 0.8393 0.8959 0.6233; 0.8994 0.8848 0.8673"}}, "notes_on_the_results": {"doubts": ["In PBEsol the band across the cation planes settled on another way than in r²SCAN+rVV10, so its top (147.4 meV per formula unit) isn't counted as this route's barrier.", "In LDA the band across the cation planes settled on another way than in r²SCAN+rVV10, so its top (148.0 meV per formula unit) isn't counted as this route's barrier."]}, "run_times": ["tighter r²SCAN+rVV10 relaxations of the phases in our DFT code, 7 runs (96 atoms): 79 to 124 s each on 8 vCPUs (AMD EPYC 9755, Intel Xeon).", "one route's r²SCAN+rVV10 relaxations and elastic bands in our DFT code, with starts and steps from PET-MAD, 4 runs (96 atoms): 773 to 2,313 s each on 8 vCPUs (AMD EPYC 9755).", "a search for paths with PET-MAD, and its r²SCAN+rVV10 saddles in our DFT code, 2 runs (96 atoms): 1,214 to 1,550 s each on 16 vCPUs (Intel Xeon 6975P-C).", "r²SCAN+rVV10 single points in our DFT code, with a search for lower electronic states and Bader charges (96 atoms): 2,578 s on 8 vCPUs (AMD EPYC 9755).", "the phases, bands and saddle relaxed again in r²SCAN, in our DFT code, with steps from PET-MAD (96 atoms): 2,893 s on 8 vCPUs (AMD EPYC 9755).", "tighter r²SCAN relaxations of the phases in our DFT code (96 atoms): 440 s on 8 vCPUs (AMD EPYC 9755).", "r²SCAN single points in our DFT code, with a search for lower electronic states (96 atoms): 1,609 s on 8 vCPUs (AMD EPYC 9755).", "the phases, bands and saddle relaxed again in PBEsol, in our DFT code, with steps from PET-MAD (96 atoms): 2,303 s on 8 vCPUs (AMD EPYC 9755).", "tighter PBEsol relaxations of the phases in our DFT code (96 atoms): 416 s on 8 vCPUs (AMD EPYC 9755).", "PBEsol single points in our DFT code, with a search for lower electronic states (96 atoms): 839 s on 8 vCPUs (AMD EPYC 9755).", "the phases, bands and saddle relaxed again in LDA, in our DFT code, with steps from PET-MAD (96 atoms): 2,982 s on 8 vCPUs (AMD EPYC 9755).", "tighter LDA relaxations of the phases in our DFT code (96 atoms): 332 s on 8 vCPUs (AMD EPYC 9755).", "LDA single points in our DFT code, with a search for lower electronic states (96 atoms): 810 s on 8 vCPUs (AMD EPYC 9755).", "HSE06 single points in our DFT code, with a search for lower electronic states (96 atoms): 124 s on one H100.", "r²SCAN+rVV10 single points in our DFT code, with a search for lower electronic states and Berry phases (96 atoms): 3,409 s on 8 vCPUs (AMD EPYC 9755).", "r²SCAN single points in our DFT code, with a search for lower electronic states and Berry phases (96 atoms): 3,744 s on 8 vCPUs (AMD EPYC 9755).", "PBEsol single points in our DFT code, with a search for lower electronic states and Berry phases (96 atoms): 1,793 s on 8 vCPUs (AMD EPYC 9755).", "LDA single points in our DFT code, with a search for lower electronic states and Berry phases (96 atoms): 1,919 s on 8 vCPUs (AMD EPYC 9755)."]}